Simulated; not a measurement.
{"layers_of": "CN", "formula": "CN", "series": "Only the coverage changes.", "face": "Ni(111)", "about": "Part of a network of reactions for the thermal atomic layer deposition of Ni on itself. The slab was cut from the crystal at rev-vdW-DF2's lattice (a = 3.497 Å), and is 6.1 Å thick, with its lowest 50% of atoms held. It's a magnet in rev-vdW-DF2, with up to 0.7 μB on an atom, and the learned potentials that proposed its structures take no spin. In rev-vdW-DF2's tests of this slab with Cl, CO and an adatom, a finer k-mesh than the energies' moved an energy of adsorption by up to 0.01 eV (0.8%), a wider cell (where the site was the same) by 0.007 eV (0.4%), and more held layers by 0.01 eV (0.6%), where the percentages are of those energies' mean size. r²SCAN+rVV10 makes the clean slab a stronger magnet than rev-vdW-DF2 does (0.81 μB an atom against 0.65), and can stand apart on it: counted from CH₄ and H₂, it puts a C atom 0.48 eV higher, against at most 0.13 on the pure metals without spin.", "method": "Plane-wave PAW DFT in our DFT code. rev-vdW-DF2 made the structures and vibrations, from starts that learned potentials proposed, and r²SCAN+rVV10, optB88-vdW and RPBE are single points on those structures. optB88-vdW is close kin to rev-vdW-DF2, so their agreement shows little. RPBE has no dispersion, so it binds large fragments too weakly, to the slab and to each other. A star marks what is adsorbed. Energies are electronic, with no zero-point energy unless they say so. PET-MAD ran with D3 dispersion. The slab is Ni64, with its lowest 32 atoms held, in a cell of 0.85 nm² by 22.5 Å, with a dipole correction. Its k-mesh is 2×2 shifted for structures and 3×3 shifted for energies, which are extrapolated from a Gaussian smearing of 0.2 eV. Each energy had a search for lower electronic states. rev-vdW-DF2's also tested for a magnet, and the other methods have spin only where it found one. Each layer is the lowest that was found with every copy whole and touching the slab, and with no atom of the slab over about 1.8 Å from its site. It has to repeat with the cell, so an order that doesn't fit is missed. Copies may not come within bonding distance, of about 1.25 single bonds, except by metal, Si or B atoms, or as bare P. Nothing here tests a layer against breaking up, or against a compound of the film.", "known_errors": ["Against 9 binding energies of H, O and small molecules on Ru, Rh and Ir, derived from measurements, the mean absolute error was 0.33 eV (29% of the mean size) in rev-vdW-DF2, 0.49 (43%) in r²SCAN+rVV10, 0.33 (29%) in optB88-vdW and 0.29 (25%) in RPBE. In rev-vdW-DF2, all of them were too strong. RPBE's error is mostly that of NH₃ and two alkanes, which it binds too weakly or not at all. In rev-vdW-DF2, 7 differences between them of over 0.2 eV (0.61 on average) were 25% off, and 100% had the right sign. So rev-vdW-DF2 missed our pass mark (0.2 eV and 25%, with differences under 50% off and 85% right in sign). Trends between faces are barely tested. No measured case had a halogen, a precursor or a large ligand, or was on Mo or a compound.", "Against the 7 densest layers seen in vacuum on Ru and Rh, the mean absolute error was 0.10 of a layer (17% of the mean size) in rev-vdW-DF2, 0.14 (23%) in r²SCAN+rVV10, 0.10 (17%) in optB88-vdW and 0.08 (14%) in RPBE. Ours end where one more molecule binds by under 30 kT, partly at assumed temperatures, and Cl's and Br's were 56% and 31% too dense in rev-vdW-DF2, though slow sticking may limit the measured ones. Against 2 measured falls of binding with coverage on Ru, the mean absolute error was 0.18 eV (41% of the mean size) in rev-vdW-DF2, 0.15 (34%) in r²SCAN+rVV10, 0.18 (40%) in optB88-vdW and 0.07 (16%) in RPBE. So rev-vdW-DF2 met our pass mark (20% in the layers, and 0.2 eV and 50% in the falls). No measured case was of a large ligand, or on Mo or a compound.", "For 42 random fragments and faces, a search twice as long from another seed differed by 0.010 eV a copy on average over 216 counts (4% of their mean change with coverage), and 0.24 at worst, where no atom of the slab had moved by over 0.8 Å. Where one had, it was 0.037 eV a copy on average over 69 counts (11% of their mean change with coverage), and 0.23 at worst.", "In 54 random cases with no spin in the narrower cells, VASP's r²SCAN+rVV10 gave the changes in a copy's mean energy with coverage within 0.011 eV of this program's on average (2.4% of their mean size), and 0.05 eV at worst."], "search": "At each count the learned potential PET-MAD began 80 to 112 relaxations, of ordered and random arrangements and of changes to the lowest. Another learned potential also ranked the lowest, with short anneals. DFT relaxed up to 5 of each count, and a lower one may exist.", "reaction": "CH4(g) + NH3(g) → CN* + 3.5 H2(g)", "how_to_read": "A further copy's energy is the mean for those added since the row before. Structures have z from the clean slab's highest atom. Only the last listed copy vibrates, with everything else still, and it needn't be a typical one.", "clean_face_in_rev-vdW-DF2": {"sides_Å": [[9.89, 0.0], [-4.95, 8.57]], "repeats_of_its_smallest_cell": 16, "work_function_eV": 5.33, "highest_atoms_Å": "Ni 1.24 0.71 -2.00; Ni 0.00 2.85 -2.00; Ni -1.23 5.00 -2.00; Ni -2.47 7.14 -2.00; Ni 3.71 0.71 -2.00; Ni 2.48 2.85 -2.00; Ni 1.24 4.99 -2.00; Ni 0.00 7.14 -2.00; Ni 6.18 0.71 -2.00; Ni 4.95 2.85 -2.00; Ni 3.71 4.99 -2.00; Ni 2.48 7.14 -2.00; Ni 8.66 0.71 -2.00; Ni 7.42 2.85 -2.00; Ni 6.18 4.99 -2.00; Ni 4.95 7.14 -2.00; Ni 0.00 0.00 0.00; Ni -1.23 2.14 0.00; Ni -2.47 4.28 0.00; Ni -3.71 6.42 0.00; Ni 2.47 0.00 0.00; Ni 1.24 2.14 0.00; Ni 0.00 4.28 0.00; Ni -1.23 6.42 0.00; Ni 4.95 0.00 0.00; Ni 3.71 2.14 0.00; Ni 2.47 4.28 0.00; Ni 1.24 6.42 0.00; Ni 7.42 0.00 0.00; Ni 6.18 2.14 0.00; Ni 4.95 4.28 0.00; Ni 3.71 6.42 0.00"}, "layers": [{"copies": 1, "per_nm²": 1.2, "each_further_copy_eV": {"rev-vdW-DF2": 2.12, "r²SCAN+rVV10": 2.21, "optB88-vdW": 2.1, "RPBE": 2.84, "range": "0.74 eV, 32% of their mean size (0.11 eV without RPBE)", "signs": "agree"}, "in_rev-vdW-DF2": {"copies_by_their_bonds": {"C to 3 Ni; N to 3 Ni": 1}, "bonds_to_the_slab_Å": {"C–Ni": "1.86 to 2.00", "N–Ni": "2.00 to 2.10"}, "mean_bader_charge_e": -0.82, "work_function_eV": 5.45, "moment_of_the_cell_μB": {"clean": 41.45, "with_it": 40.85}, "largest_move_of_a_slab_atom_Å": 0.16, "the_last_copy's_wavenumbers_cm-1": "213 264 296 343 408 1549", "structure_Å": "C -3.70 9.19 1.28; N -3.70 7.95 1.45"}}, {"copies": 2, "per_nm²": 2.4, "each_further_copy_eV": {"rev-vdW-DF2": 2.15, "r²SCAN+rVV10": 2.17, "optB88-vdW": 2.13, "RPBE": 2.9, "range": "0.77 eV, 33% of their mean size (0.04 eV without RPBE)", "signs": "agree"}, "mean_of_all_copies_eV": {"rev-vdW-DF2": 2.14, "r²SCAN+rVV10": 2.19, "optB88-vdW": 2.12, "RPBE": 2.87}, "in_rev-vdW-DF2": {"copies_by_their_bonds": {"C to 3 Ni; N to 3 Ni": 2}, "bonds_to_the_slab_Å": {"C–Ni": "1.86 to 2.00", "N–Ni": "1.99 to 2.10"}, "to_the_nearest_other_copy_Å": "3.94", "mean_bader_charge_e": -0.81, "work_function_eV": 5.58, "moment_of_the_cell_μB": {"clean": 41.45, "with_it": 40.37}, "largest_move_of_a_slab_atom_Å": 0.17, "the_last_copy's_wavenumbers_cm-1": "206 272 295 338 408 1558", "structure_Å": "C 0.02 2.75 1.29; N 0.01 1.52 1.45; C -2.45 7.04 1.29; N -2.47 5.80 1.45"}}, {"copies": 3, "per_nm²": 3.5, "each_further_copy_eV": {"rev-vdW-DF2": 2.21, "r²SCAN+rVV10": 2.33, "optB88-vdW": 2.18, "RPBE": 2.89, "range": "0.71 eV, 30% of their mean size (0.15 eV without RPBE)", "signs": "agree"}, "mean_of_all_copies_eV": {"rev-vdW-DF2": 2.16, "r²SCAN+rVV10": 2.24, "optB88-vdW": 2.14, "RPBE": 2.88}, "in_rev-vdW-DF2": {"copies_by_their_bonds": {"C to 3 Ni; N to 3 Ni": 3}, "bonds_to_the_slab_Å": {"C–Ni": "1.86 to 2.01", "N–Ni": "2.01 to 2.12"}, "to_the_nearest_other_copy_Å": "3.92", "mean_bader_charge_e": -0.79, "work_function_eV": 5.71, "moment_of_the_cell_μB": {"clean": 41.45, "with_it": 39.78}, "largest_move_of_a_slab_atom_Å": 0.16, "the_last_copy's_wavenumbers_cm-1": "201 257 288 335 416 1575", "structure_Å": "C 8.74 5.01 1.30; N 9.81 5.63 1.47; C 1.21 0.64 1.30; N 1.22 -0.60 1.47; C 6.13 0.77 1.30; N 5.06 1.38 1.48"}}, {"copies": 4, "per_nm²": 4.7, "each_further_copy_eV": {"rev-vdW-DF2": 2.32, "r²SCAN+rVV10": 2.21, "optB88-vdW": 2.29, "RPBE": 3.07, "range": "0.86 eV, 35% of their mean size (0.11 eV without RPBE)", "signs": "agree"}, "mean_of_all_copies_eV": {"rev-vdW-DF2": 2.2, "r²SCAN+rVV10": 2.23, "optB88-vdW": 2.18, "RPBE": 2.92}, "in_rev-vdW-DF2": {"copies_by_their_bonds": {"C to 3 Ni; N to 3 Ni": 4}, "bonds_to_the_slab_Å": {"C–Ni": "1.86 to 2.02", "N–Ni": "2.01 to 2.13"}, "to_the_nearest_other_copy_Å": "3.83 to 3.88", "mean_bader_charge_e": -0.77, "work_function_eV": 5.84, "moment_of_the_cell_μB": {"clean": 41.45, "with_it": 39.39}, "largest_move_of_a_slab_atom_Å": 0.15, "the_last_copy's_wavenumbers_cm-1": "197 257 295 332 413 1580", "structure_Å": "C -4.88 7.18 1.30; N -3.81 7.79 1.47; C 2.53 2.90 1.30; N 3.60 3.51 1.48; C 0.01 5.78 1.31; N 0.02 7.00 1.51; C 7.40 2.77 1.30; N 7.41 1.54 1.48"}}, {"copies": 5, "per_nm²": 5.9, "mean_of_all_copies_eV": {"rev-vdW-DF2": 2.29, "r²SCAN+rVV10": 2.34, "optB88-vdW": 2.22, "RPBE": 2.93}, "in_rev-vdW-DF2": {"copies_by_their_bonds": {"C to 3 Ni; N to 3 Ni": 2, "C to 3 Ni; N to 2 Ni": 2, "C to 3 Ni": 1}, "bonds_to_the_slab_Å": {"C–Ni": "1.81 to 2.21", "N–Ni": "1.90 to 2.26"}, "to_the_nearest_other_copy_Å": "2.99 to 3.18", "mean_bader_charge_e": -0.68, "work_function_eV": 6.42, "moment_of_the_cell_μB": {"clean": 41.45, "with_it": 39.6}, "largest_move_of_a_slab_atom_Å": 1.34, "the_last_copy_is_bonded": "C to 3 Ni; N to 2 Ni", "the_last_copy's_wavenumbers_cm-1": "161 239 293 364 442 1719", "structure_Å": "C 1.60 7.81 1.44; N 1.50 7.53 2.59; C 6.35 3.57 1.34; N 5.34 2.99 1.73; C 1.10 3.67 1.35; N 2.12 3.11 1.75; C -4.96 7.44 1.36; N -5.01 6.34 1.88; C -1.39 7.69 1.35; N -1.47 8.82 1.82"}}, {"copies": 6, "per_nm²": 7.1, "mean_of_all_copies_eV": {"rev-vdW-DF2": 2.38, "r²SCAN+rVV10": 2.51, "optB88-vdW": 2.3, "RPBE": 3.01}, "in_rev-vdW-DF2": {"copies_by_their_bonds": {"C to 3 Ni; N to 3 Ni": 2, "C to 3 Ni": 2, "C to 3 Ni; N to 1 Ni": 1, "C to 3 Ni; N to 2 Ni": 1}, "bonds_to_the_slab_Å": {"C–Ni": "1.86 to 2.26", "N–Ni": "1.90 to 2.30"}, "to_the_nearest_other_copy_Å": "2.90 to 3.13", "mean_bader_charge_e": -0.62, "work_function_eV": 7.12, "moment_of_the_cell_μB": {"clean": 41.45, "with_it": 39.55}, "largest_move_of_a_slab_atom_Å": 1.2, "the_last_copy_is_bonded": "C to 3 Ni; N to 3 Ni", "the_last_copy's_wavenumbers_cm-1": "203 294 309 369 409 1686", "structure_Å": "C -2.49 6.80 1.56; N -2.46 5.57 1.46; C 1.50 7.55 1.44; N 1.59 7.71 2.62; C 1.26 3.75 1.39; N 0.47 4.11 2.22; C 0.74 0.86 1.52; N -0.46 1.13 1.60; C 3.84 5.08 1.41; N 4.22 5.00 2.54; C 3.97 1.00 1.56; N 4.99 1.68 1.52"}}, {"copies": 9, "per_nm²": 10.6, "mean_of_all_copies_eV": {"rev-vdW-DF2": 2.88, "r²SCAN+rVV10": 3.09, "optB88-vdW": 2.79, "RPBE": 3.53}, "in_rev-vdW-DF2": {"copies_by_their_bonds": {"C to 3 Ni; N to 2 Ni": 3, "C to 3 Ni": 2, "C to 3 Ni; N to 1 Ni": 2, "C to 4 Ni; N to 1 Ni": 1, "C to 1 Ni": 1}, "bonds_to_the_slab_Å": {"C–Ni": "1.80 to 2.29", "N–Ni": "1.95 to 2.25"}, "to_the_nearest_other_copy_Å": "2.66 to 3.18", "mean_bader_charge_e": -0.5, "work_function_eV": 8.25, "moment_of_the_cell_μB": {"clean": 41.45, "with_it": 36.52}, "largest_move_of_a_slab_atom_Å": 1.36, "the_last_copy_is_bonded": "C to 3 Ni; N to 1 Ni", "the_last_copy's_wavenumbers_cm-1": "152 267 329 371 449 1699", "structure_Å": "C 5.09 1.33 1.90; N 5.25 1.26 3.07; C 3.35 -0.95 1.25; N 2.83 -1.97 1.71; C 1.75 1.24 1.54; N 2.39 1.82 2.38; C 5.07 6.98 1.77; N 5.12 7.50 2.85; C -3.51 3.91 1.48; N -3.39 4.06 2.65; C 2.16 7.28 1.29; N 1.05 7.18 1.81; C 0.03 4.16 1.69; N 0.06 4.12 2.86; C 3.68 3.92 1.37; N 3.17 4.86 1.96; C 7.78 1.34 1.36; N 8.55 1.32 2.30"}}, {"copies": 10, "per_nm²": 11.8, "mean_of_all_copies_eV": {"rev-vdW-DF2": 3.05, "r²SCAN+rVV10": 3.31, "optB88-vdW": 2.96, "RPBE": 3.71}, "in_rev-vdW-DF2": {"copies_by_their_bonds": {"C to 3 Ni": 10}, "bonds_to_the_slab_Å": {"C–Ni": "1.92 to 2.13"}, "to_the_nearest_other_copy_Å": "2.63 to 2.75", "mean_bader_charge_e": -0.39, "work_function_eV": 8.85, "moment_of_the_cell_μB": {"clean": 41.45, "with_it": 36.42}, "largest_move_of_a_slab_atom_Å": 0.29, "the_last_copy's_wavenumbers_cm-1": "108 163 170 287 385 1942", "structure_Å": "C 3.74 3.58 1.36; N 3.73 3.57 2.55; C -0.01 7.13 1.42; N -0.53 6.82 2.45; C 1.35 4.87 1.42; N 1.48 4.98 2.60; C 10.06 1.51 1.47; N 10.70 1.88 2.41; C 6.14 4.96 1.41; N 6.08 4.92 2.59; C -3.44 7.66 1.49; N -3.43 7.66 2.67; C 7.05 1.36 1.46; N 6.76 1.51 2.60; C 3.67 0.87 1.43; N 3.82 0.92 2.61; C -1.25 3.87 1.49; N -1.25 3.89 2.67; C 3.47 7.55 1.46; N 3.46 7.22 2.60"}}], "denser_layers": "With 12 copies DFT's relaxations left no such layer: two copies came within bonding distance (3 starts). So the last row is where the search ended, and a real layer may saturate before or after it.", "lower_structures": ["In rev-vdW-DF2, with 9 in the cell, a start in which one of the slab's atoms left its site ended 2.73 eV a cell lower, so that layer is at best metastable."], "whether_the_methods_agree_on_further_copies": {"margin_eV": 0.05, "on_each_member's_sign": {"agree": 4, "disagree": 0}, "on_each_pair's_order": {"agree": 1, "disagree": 1, "too_close_to_tell": 4}}, "doubts": ["Some of these results are doubtful; see the notes after them."], "notes_on_the_results": {"doubts": ["The layer of 10 changes the cell's moment by -5.0 μB in rev-vdW-DF2, but by -3.0 in r²SCAN+rVV10, so their magnetic states may differ.", "The layer of 7 has no energy. In DFT one of the slab's atoms left its site.", "With 5, 6, 9 in the cell, atoms of the slab move by up to 1.4 Å, which the listed structures don't show. So those energies include a lifting of atoms or a rebuilding of the face, which wasn't searched for itself. They can lie several eV a cell above the lowest, so no further copy's energy is listed between such a row and the next."]}, "run_times": ["a search for a fragment's layers with the learned potential PET-MAD (88 atoms): 2,127 s on 16 vCPUs (Intel Xeon).", "anneals by molecular dynamics, and relaxations with a learned potential, and not DFT, 10 runs (66 to 88 atoms): 73 to 134 s each on one shared H100.", "relaxations with a learned potential, and not DFT, 10 runs (66 to 88 atoms): 1 to 5 s each on one shared H100.", "rev-vdW-DF2 relaxation of a slab in our DFT code, 45 runs (64 to 88 atoms): 78 to 1,260 s each on 16 vCPUs (AMD EPYC, Intel Xeon).", "rev-vdW-DF2 single point on a slab in our DFT code, with a search for lower electronic states, 10 runs (64 to 84 atoms): 135 to 372 s each on 16 vCPUs (AMD EPYC, Intel Xeon).", "r²SCAN+rVV10 single point on a slab in our DFT code, with a search for lower electronic states, 9 runs (64 to 84 atoms): 445 to 1,883 s each on 16 vCPUs (AMD EPYC, Intel Xeon).", "optB88-vdW single point on a slab in our DFT code, with a search for lower electronic states, 9 runs (64 to 84 atoms): 153 to 324 s each on 16 vCPUs (AMD EPYC, Intel Xeon).", "RPBE single point on a slab in our DFT code, with a search for lower electronic states, 9 runs (64 to 84 atoms): 140 to 427 s each on 16 vCPUs (AMD EPYC, Intel Xeon).", "rev-vdW-DF2 force constants of an adsorbate by finite differences in our DFT code, 8 runs (66 to 84 atoms): 292 to 868 s each on 16 vCPUs (AMD EPYC, Intel Xeon)."]}